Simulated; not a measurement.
{"formula": "Ba2As6O11", "space_group": "P-1", "property": "electric field gradients and quadrupole couplings", "method": {"name": "r²SCAN", "program": "dft", "known_error": "In our tests on 74 crystals, 83 quadrupole couplings of various elements lay typically 10% from the measured ones, and within 25% four times in five, though small ones can be far off."}, "notes": ["The gradients are for atoms at rest. Vzz is the tensor's principal value of largest size. A coupling is the size of eQVzz/h, for the isotope's tabulated quadrupole moment Q (Stone, IAEA, INDC(NDS)-0833, 2021). A site's number counts its element's sites in the structure's order.", "The remaining notes are on the crystal's structure and ground state.", "The gap in r²SCAN is typically 20 to 30% too narrow, by our tests."], "caution": "Some of these results are doubtful; see the notes after them.", "values": {"sites": {"Ba1": {"Vzz_1e21_V_per_m2": -3.97, "asymmetry": 0.84, "isotope": "137Ba", "quadrupole_coupling_size_MHz": 22.7, "highest_NQR_line_MHz": 12.6}, "Ba2": {"Vzz_1e21_V_per_m2": 8.21, "asymmetry": 0.35, "isotope": "137Ba", "quadrupole_coupling_size_MHz": 46.8, "highest_NQR_line_MHz": 23.9}, "As1": {"Vzz_1e21_V_per_m2": -31.5, "asymmetry": 0.42, "Vzz_axis": "at 36° to its shortest bond (to O)", "isotope": "75As", "quadrupole_coupling_size_MHz": 237, "highest_NQR_line_MHz": 122}, "As2": {"Vzz_1e21_V_per_m2": -26.9, "asymmetry": 0.03, "Vzz_axis": "at 56° to its shortest bond (to O)", "isotope": "75As", "quadrupole_coupling_size_MHz": 202, "highest_NQR_line_MHz": 101}, "As3": {"Vzz_1e21_V_per_m2": -34.8, "asymmetry": 0.34, "Vzz_axis": "at 30° to its shortest bond (to O)", "isotope": "75As", "quadrupole_coupling_size_MHz": 262, "highest_NQR_line_MHz": 133}, "As4": {"Vzz_1e21_V_per_m2": -36.5, "asymmetry": 0.27, "Vzz_axis": "at 27° to its shortest bond (to O)", "isotope": "75As", "quadrupole_coupling_size_MHz": 275, "highest_NQR_line_MHz": 139}, "As5": {"Vzz_1e21_V_per_m2": -26.5, "asymmetry": 0.06, "Vzz_axis": "at 56° to its shortest bond (to O)", "isotope": "75As", "quadrupole_coupling_size_MHz": 199, "highest_NQR_line_MHz": 99.7}, "As6": {"Vzz_1e21_V_per_m2": -32.8, "asymmetry": 0.39, "Vzz_axis": "at 36° to its shortest bond (to O)", "isotope": "75As", "quadrupole_coupling_size_MHz": 247, "highest_NQR_line_MHz": 126}, "O1": {"Vzz_1e21_V_per_m2": 9.36, "asymmetry": 0.82, "isotope": "17O", "quadrupole_coupling_size_MHz": 5.79, "highest_NQR_line_MHz": 1.58}, "O2": {"Vzz_1e21_V_per_m2": 9.29, "asymmetry": 0.25, "isotope": "17O", "quadrupole_coupling_size_MHz": 5.75, "highest_NQR_line_MHz": 1.7}, "O3": {"Vzz_1e21_V_per_m2": 11.4, "asymmetry": 0.69, "isotope": "17O", "quadrupole_coupling_size_MHz": 7.07, "highest_NQR_line_MHz": 1.97}, "O4": {"Vzz_1e21_V_per_m2": 9.67, "asymmetry": 0.24, "isotope": "17O", "quadrupole_coupling_size_MHz": 5.98, "highest_NQR_line_MHz": 1.78}, "O5": {"Vzz_1e21_V_per_m2": 9.69, "asymmetry": 0.71, "isotope": "17O", "quadrupole_coupling_size_MHz": 6.0, "highest_NQR_line_MHz": 1.67}, "O6": {"Vzz_1e21_V_per_m2": 9.62, "asymmetry": 0.77, "isotope": "17O", "quadrupole_coupling_size_MHz": 5.96, "highest_NQR_line_MHz": 1.64}, "O7": {"Vzz_1e21_V_per_m2": 8.93, "asymmetry": 0.13, "isotope": "17O", "quadrupole_coupling_size_MHz": 5.53, "highest_NQR_line_MHz": 1.65}, "O8": {"Vzz_1e21_V_per_m2": 9.63, "asymmetry": 0.25, "isotope": "17O", "quadrupole_coupling_size_MHz": 5.96, "highest_NQR_line_MHz": 1.77}, "O9": {"Vzz_1e21_V_per_m2": 11.2, "asymmetry": 0.49, "isotope": "17O", "quadrupole_coupling_size_MHz": 6.92, "highest_NQR_line_MHz": 1.99}, "O10": {"Vzz_1e21_V_per_m2": 11.9, "asymmetry": 0.62, "isotope": "17O", "quadrupole_coupling_size_MHz": 7.36, "highest_NQR_line_MHz": 2.08}, "O11": {"Vzz_1e21_V_per_m2": 9.63, "asymmetry": 0.78, "isotope": "17O", "quadrupole_coupling_size_MHz": 5.96, "highest_NQR_line_MHz": 1.64}}}, "structure": {"cell": {"a": 8.344, "b": 9.099, "c": 9.373, "alpha": 73.74, "beta": 72.8, "gamma": 76.1}, "sites": [["Ba", "2i", 0.031, 0.4399, 0.2751], ["Ba", "2i", 0.4585, 0.5784, 0.2311], ["As", "2i", 0.099, 0.8951, 0.308], ["As", "2i", 0.1887, 0.1781, 0.9315], ["As", "2i", 0.2006, 0.735, 0.937], ["As", "2i", 0.2951, 0.2597, 0.5684], ["As", "2i", 0.3045, 0.828, 0.5689], ["As", "2i", 0.4172, 0.0912, 0.1827], ["O", "2i", 0.0163, 0.3158, 0.0154], ["O", "2i", 0.1038, 0.7379, 0.2429], ["O", "2i", 0.1504, 0.7874, 0.4942], ["O", "2i", 0.2065, 0.4358, 0.4795], ["O", "2i", 0.2518, 0.6858, 0.744], ["O", "2i", 0.2571, 0.3164, 0.7576], ["O", "2i", 0.2845, 0.193, 0.3095], ["O", "2i", 0.3061, 0.5623, 0.0166], ["O", "2i", 0.3199, 0.921, 0.2136], ["O", "2i", 0.3473, 0.2064, 0.0084], ["O", "2i", 0.4839, 0.6947, 0.4888]], "relaxed_in": "r²SCAN", "starting_structure": "a calculated one from the Materials Project"}, "ground_state": {"method": "r²SCAN", "program": "dft", "energy_above_hull_meV_per_atom": 0, "magnetic_order": "none"}, "notes_on_the_results": {"notes": ["By Löwdin's projections, As3's p orbital along the axis of Vzz holds 0.97 electrons, and the two across it 0.61 each on average; As4's p orbital along the axis of Vzz holds 0.96 electrons, and the two across it 0.60 each on average; As6's p orbital along the axis of Vzz holds 0.99 electrons, and the two across it 0.62 each on average. These counts move charge from anions to cations, so they compare only between sites with like neighbours, and to about 0.03 electron. In our tests such counts followed large changes of a gradient, but not always those of about 10%.", "Where the asymmetry is near 1, Vzz's sign and axis say little."]}, "run_times": {"this_property": ["r²SCAN single point with electric field gradients (38 atoms, 64 k-points): 47 s on 16 vCPUs (Intel Xeon).", "r²SCAN single point (38 atoms, 64 k-points): 34 s on 16 vCPUs (AMD EPYC).", "Together these used 22 vCPU-minutes."]}}